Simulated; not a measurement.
{"material": "amorphous B₅₆N₄₄ at 2.359 g/cm³", "family": "covalent amorphous films", "design": {"base": "B", "second": "N", "second_percent": 44, "third": null, "third_percent": 0, "fourth": null, "fourth_percent": 0, "packing": 68}, "nominal_atomic_percent": {"B": 56.0, "N": 44.0}, "method": "One cell of this glass, which learned potentials quenched from the melt and DFT then relaxed. One cell's values scatter about the glass's. Springs hindered gas molecules from forming while it was hot, and where there is Si they also hinder any O from bonding to C or H. The density is an input. So fast a quench leaves far more dangling bonds than a real film has, and the composition may really crystallise or unmix. VASP then calculated the cells in r²SCAN+rVV10 at one k-point, without spin. A learned potential proposes how the ions follow a strain or a field, and directions in which it slides are pinned. That can leave one cell's modulus a fifth too high. The moduli are Voigt's averages, an upper bound. Neighbours are counted within 0.4 Å of the sum of their covalent radii but not across four-membered rings, and their means are over the atoms other than hydrogen. The mean bond length averages each kind of bond's median, and leaves out bonds to hydrogen. The formation energy is from the elements' crystals and molecules, with no correction. The electrons' responses are plain r²SCAN's. The spectrum is of independent electrons on a finer mesh, with the empty bands raised by HSE06's shift. The index is at 633 nm, from ε∞ in a finite field, with that spectrum's dispersion.", "check_against_measurements": {"summary": "Against measurements on deposited films, at their measured densities, this method's mean error, and its root-mean-square error in a change, were: Young's modulus 15% high and 31% (9 cases, and 4 with no value); index 31% high and 76% (10 cases, and 7 with no value); dielectric constant κ 4% low and 23% (13 cases, and 1 with no value). Over amorphous materials of all sorts, they were 1% high and 2% for 50 bond lengths, and 1% high and 13% for 53 coordination numbers. The index did no better than predicting no change. No formation energy or thermal conductivity was compared.", "properties": {"Young's modulus": {"bar": "missed, with an error in a change of 31%, against a bar of 22% and 143% for predicting no change", "least_change_taken_as_resolved": "37%"}, "dielectric constant κ": {"bar": "missed, with an error in a change of 23%, against a bar of 15% and 40% for predicting no change", "least_change_taken_as_resolved": "27%"}, "mean bond length": {"bar": "missed, with an error in a change of 2.7% among films, against a bar of 2% and 22% for predicting no change", "least_change_taken_as_resolved": "4%"}, "mean coordination number": {"bar": "missed, with an error in a change of 13% (15% among films), against a bar of 10% and 69% for predicting no change", "least_change_taken_as_resolved": "17%"}}, "failed": {"refractive index": "an error in a change of 76%, against a bar of 3.5% and 18% for predicting no change"}}, "atoms_in_the_cell": {"B": 56, "N": 44}, "density_g_per_cm3": 2.359, "youngs_modulus_gpa": 241.692, "mean_coordination": 3.32, "mean_bond_length_angstrom": 1.523, "formation_energy_ev_per_atom": -0.731, "pressure_gpa": -2.713, "static_dielectric_constant": 7.451, "refractive_index": 2.508, "bulk_modulus_gpa": 162.545, "shear_modulus_gpa": 96.509, "electronic_dielectric_constant": 4.948, "hse06_gap_between_levels_at_gamma_ev": 1.918, "failures": [], "structure_from_the_learned_potential": {"cubic_cell_side_angstrom": 9.51, "positions_angstrom": {"B": [[3.857, 4.906, 7.4], [7.601, 1.939, 9.43], [2.231, 3.402, 4.398], [8.214, 9.446, 6.144], [8.042, 4.893, 5.454], [2.93, 4.911, 4.504], [2.056, 6.505, 6.12], [9.341, 7.471, 5.065], [1.001, 2.21, 4.153], [4.018, 6.687, 0.803], [0.498, 8.035, 7.565], [0.879, 1.488, 9.048], [5.902, 3.6, 6.365], [6.794, 2.942, 1.727], [5.909, 7.746, 2.295], [6.563, 6.424, 4.298], [7.434, 8.775, 3.976], [0.621, 1.121, 7.046], [4.379, 9.323, 7.215], [2.768, 7.343, 8.251], [5.316, 1.8, 0.43], [5.193, 5.422, 2.426], [2.695, 2.657, 5.864], [2.526, 0.15, 4.383], [4.774, 7.9, 8.081], [8.379, 4.443, 2.837], [3.191, 5.301, 1.295], [1.684, 3.457, 8.097], [3.802, 0.858, 5.158], [5.991, 6.091, 6.492], [2.503, 2.444, 2.825], [0.269, 3.677, 7.113], [0.768, 5.409, 1.758], [9.207, 0.882, 1.625], [6.576, 9.213, 0.362], [2.014, 0.357, 8.183], [7.924, 4.656, 0.503], [4.602, 4.679, 4.608], [8.244, 2.238, 5.66], [8.445, 1.391, 3.168], [5.945, 5.785, 8.666], [1.386, 9.414, 2.726], [6.175, 0.656, 2.4], [1.844, 7.059, 3.681], [8.53, 9.447, 8.681], [6.426, 3.625, 4.095], [9.4, 6.116, 7.096], [3.814, 2.344, 4.343], [2.299, 1.06, 6.373], [5.955, 1.205, 6.341], [9.444, 6.328, 3.847], [4.606, 3.917, 0.223], [4.068, 2.333, 7.804], [4.472, 2.923, 2.63], [1.896, 3.203, 1.249], [8.009, 7.03, 9.006]], "N": [[8.895, 1.192, 9.427], [5.766, 5.329, 3.763], [3.066, 3.444, 7.322], [4.924, 0.224, 5.954], [7.649, 8.445, 9.269], [9.15, 9.34, 7.336], [9.192, 6.912, 8.241], [5.583, 1.989, 1.9], [7.275, 3.496, 2.895], [4.372, 2.567, 9.293], [2.804, 6.149, 7.33], [5.377, 2.434, 6.926], [8.945, 4.809, 1.543], [7.181, 0.566, 3.391], [5.854, 8.999, 1.594], [1.527, 2.734, 9.441], [7.261, 5.764, 9.329], [3.89, 7.549, 9.213], [9.332, 2.377, 6.74], [1.956, 4.7, 1.285], [7.162, 3.57, 5.457], [4.792, 4.913, 8.732], [6.432, 1.056, 9.334], [1.806, 1.16, 3.428], [4.493, 4.264, 1.717], [8.439, 8.598, 5.035], [2.415, 6.245, 4.763], [5.159, 6.671, 1.762], [6.676, 7.63, 3.519], [8.708, 5.108, 4.042], [3.341, 0.863, 7.681], [7.317, 3.28, 0.41], [1.795, 8.4, 8.149], [4.974, 3.24, 4.057], [2.033, 8.476, 3.643], [9.077, 1.982, 4.313], [9.059, 4.831, 6.613], [7.34, 1.075, 6.076], [0.87, 6.434, 2.731], [0.694, 7.197, 6.269], [0.598, 9.378, 1.6], [7.125, 6.164, 5.619], [5.753, 6.892, 7.675], [5.043, 4.883, 6.278]]}}, "structure_relaxed_by_dft": {"cubic_cell_side_angstrom": 9.51, "positions_angstrom": {"B": [[3.85, 4.876, 7.389], [7.419, 1.902, 9.432], [2.25, 3.461, 4.472], [8.23, 9.416, 6.164], [8.063, 4.86, 5.442], [2.934, 4.963, 4.548], [2.065, 6.533, 6.056], [9.317, 7.437, 5.072], [1.007, 2.241, 4.216], [4.083, 6.699, 0.737], [0.509, 8.018, 7.566], [1.558, 1.163, 0.081], [5.905, 3.549, 6.377], [6.67, 2.974, 1.753], [5.972, 7.75, 2.234], [6.492, 6.465, 4.264], [7.47, 8.78, 3.948], [0.582, 1.081, 6.996], [4.362, 9.244, 7.062], [2.79, 7.293, 8.192], [5.212, 1.742, 0.442], [5.148, 5.503, 2.412], [2.556, 2.714, 5.959], [2.453, 0.151, 4.494], [4.799, 7.844, 7.982], [8.35, 4.407, 2.861], [3.185, 5.336, 1.248], [1.695, 3.322, 8.197], [3.941, 0.754, 4.959], [6.017, 6.036, 6.458], [2.541, 2.556, 2.939], [0.246, 3.612, 7.213], [0.703, 5.421, 1.734], [9.237, 1.06, 1.46], [6.514, 9.195, 0.339], [2.159, 0.286, 8.267], [7.885, 4.602, 0.496], [4.633, 4.729, 4.677], [8.248, 2.206, 5.68], [8.5, 1.361, 3.14], [5.931, 5.76, 8.662], [1.52, 0.119, 2.64], [6.15, 0.665, 2.401], [1.76, 7.125, 3.6], [8.517, 9.465, 8.762], [6.47, 3.349, 4.162], [9.404, 6.07, 7.139], [3.828, 2.359, 4.391], [2.219, 1.07, 6.385], [5.964, 1.162, 6.294], [9.416, 6.282, 3.844], [4.582, 3.908, 0.211], [4.079, 2.293, 7.78], [4.438, 2.966, 2.661], [1.941, 3.251, 1.346], [8.003, 7.007, 9.009]], "N": [[8.656, 1.181, 0.067], [5.466, 5.594, 3.79], [3.039, 3.412, 7.345], [4.97, 0.148, 5.82], [7.629, 8.415, 9.285], [9.16, 9.338, 7.39], [9.216, 6.887, 8.275], [5.52, 1.985, 1.912], [7.182, 3.532, 2.927], [4.34, 2.567, 9.282], [2.824, 6.112, 7.258], [5.374, 2.38, 6.907], [8.904, 4.753, 1.548], [7.215, 0.585, 3.339], [5.831, 9.019, 1.596], [1.674, 2.628, 0.073], [7.254, 5.72, 9.3], [3.931, 7.546, 9.137], [9.317, 2.325, 6.77], [1.936, 4.76, 1.272], [7.161, 3.495, 5.472], [4.763, 4.909, 8.722], [6.266, 1.01, 9.284], [1.85, 1.256, 3.485], [4.458, 4.295, 1.726], [8.447, 8.588, 5.041], [2.415, 6.341, 4.676], [5.269, 6.674, 1.626], [6.751, 7.633, 3.451], [8.753, 5.032, 4.066], [3.387, 0.793, 7.554], [7.192, 3.266, 0.452], [1.847, 8.351, 8.098], [5.001, 3.258, 4.082], [1.875, 8.565, 3.575], [9.085, 1.973, 4.304], [9.059, 4.78, 6.677], [7.35, 1.037, 6.089], [0.78, 6.464, 2.688], [0.675, 7.156, 6.255], [1.027, 0.447, 1.316], [7.127, 6.117, 5.561], [5.778, 6.842, 7.629], [5.058, 4.829, 6.26]]}}, "run_times": ["melt and quenches on learned NEPs in LAMMPS, and an anneal on PET-MAD-S 1.6, 6 runs (100 atoms): 3,018 to 5,863 s each on 4 vCPUs (AMD EPYC, Intel Xeon).", "r²SCAN+rVV10 relaxation in VASP, 6 runs (100 atoms): 326 to 1,897 s each on 16 vCPUs (AMD EPYC, Intel Xeon).", "r²SCAN response to a field in VASP, 4 runs (100 atoms): 648 to 1,225 s each on 16 vCPUs (AMD EPYC).", "r²SCAN+rVV10 force constants in VASP, 4 runs (100 atoms): 297 to 523 s each on 16 vCPUs (AMD EPYC, Intel Xeon).", "r²SCAN+rVV10 elastic constants in VASP, 5 runs (100 atoms): 620 to 875 s each on 16 vCPUs (AMD EPYC).", "HSE06 levels in VASP, 4 runs (100 atoms): 44 to 73 s each on 16 vCPUs (AMD EPYC).", "r²SCAN optical spectrum in VASP, 4 runs (100 atoms): 147 to 400 s each on 16 vCPUs (AMD EPYC).", "r²SCAN response to a field in VASP (again, by damped steps, as the Born charges had missed their sum rule) (100 atoms): 1,436 s on 16 vCPUs (AMD EPYC)."]}